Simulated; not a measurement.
{"material": "amorphous Hf₅₈Sr₄₂ oxynitride with 35% N", "nominal_atomic_percent": {"Hf": 24.74, "N": 20.07, "O": 37.28, "Sr": 17.91}, "how_its_cells_were_made": "The learned potential PET-MAD-S 1.6 cooled 6 melts of about 100 atoms (starting temperature 4400 to 4500 K) at 98 to 99 K/ps, with its pressure corrected to DFT's, to 45% of their starting temperature, and then to 300 K in a few ps. VASP, in r²SCAN+rVV10 without spin, then relaxed each glass's atoms and volume at 0 K. Springs kept the hot anions from pairing. So fast a quench leaves more disorder than a real glass has, and the composition may really crystallise or unmix.", "cell": "Number 5 of 6. One cell's values scatter about the glass's.", "atoms_in_the_cell": {"Hf": 24, "N": 20, "O": 36, "Sr": 18}, "structure": {"method": "A learned potential's quench, last relaxed in r²SCAN+rVV10 by our DFT code.", "cubic_cell_side_angstrom": 11.661, "positions_angstrom": {"Hf": [[10.31, 9.02, 5.79], [0.48, 10.86, 8.09], [4.79, 9.29, 0.51], [9.34, 10.71, 9.5], [3.45, 2.98, 10.77], [7.96, 9.52, 3.83], [1.67, 4.89, 8.16], [3.56, 10.56, 7.18], [5.29, 0.72, 5.36], [1.1, 3.99, 2.23], [7.42, 6.95, 1.82], [9.3, 3.37, 0.84], [7.79, 9.94, 0.58], [4.61, 6.35, 3.21], [1.17, 11.25, 5.04], [7.92, 7.47, 10.32], [0.1, 2.52, 5.08], [7.05, 6.59, 5.26], [3.39, 1.17, 1.9], [2.53, 8.07, 9.2], [3.76, 6.99, 6.57], [6.39, 0.76, 1.62], [10.48, 8.67, 0.71], [2.3, 1.95, 7.45]], "N": [[6.73, 8.12, 0.3], [1.23, 3.49, 6.6], [9.72, 10.39, 4.55], [3.51, 8.72, 10.86], [6.17, 11.07, 0.06], [7.57, 10.9, 2.41], [6.62, 7.71, 3.6], [9.0, 8.39, 2.12], [3.93, 8.7, 7.73], [0.26, 4.31, 4.1], [9.9, 7.4, 10.85], [0.72, 0.81, 6.55], [1.02, 9.33, 9.3], [11.03, 2.88, 1.6], [7.85, 2.14, 1.52], [3.2, 11.07, 5.24], [9.74, 10.49, 11.65], [3.58, 7.45, 4.67], [2.08, 3.03, 9.2], [7.83, 9.34, 9.48]], "O": [[11.28, 5.07, 8.39], [6.55, 10.55, 5.05], [2.98, 5.32, 2.75], [2.44, 1.11, 0.14], [1.81, 6.9, 7.39], [4.78, 2.18, 0.92], [8.46, 0.59, 8.63], [0.25, 0.85, 3.81], [5.14, 2.51, 9.73], [1.65, 6.33, 9.89], [1.9, 3.84, 0.28], [9.86, 3.27, 10.63], [8.63, 5.23, 1.4], [5.57, 5.19, 4.64], [4.23, 7.91, 1.88], [5.34, 11.36, 7.28], [6.81, 1.89, 5.47], [5.96, 5.5, 1.87], [2.46, 0.0, 8.42], [4.25, 4.78, 10.68], [7.22, 5.73, 9.77], [8.47, 5.32, 4.81], [3.57, 5.04, 7.21], [11.17, 0.34, 9.37], [5.88, 6.81, 6.89], [2.41, 2.48, 3.0], [3.95, 2.02, 6.27], [11.06, 7.42, 4.92], [8.38, 8.17, 5.86], [0.62, 9.72, 6.21], [5.08, 0.91, 3.29], [3.7, 10.73, 1.62], [0.58, 9.01, 1.52], [0.46, 5.9, 1.6], [10.21, 9.89, 7.78], [9.98, 2.64, 5.9]], "Sr": [[0.37, 1.97, 11.1], [9.99, 0.36, 2.39], [1.75, 10.39, 11.55], [11.37, 5.31, 11.01], [2.92, 6.23, 0.35], [8.65, 0.56, 6.12], [6.14, 0.45, 9.47], [11.13, 7.55, 8.66], [7.15, 3.56, 3.76], [6.57, 9.14, 7.35], [10.22, 5.96, 3.09], [10.33, 2.58, 8.38], [6.34, 4.13, 11.62], [1.4, 7.43, 3.39], [4.54, 9.6, 3.74], [10.66, 5.25, 6.06], [5.55, 4.59, 8.42], [3.19, 3.98, 4.92]]}}, "density": {"method": "The volume that VASP's r²SCAN+rVV10 gave after the learned potential's quench.", "known_error": "It was 4% from the measured density (root mean square) in 45 oxide glasses and dense films.", "g_per_cm3": 7.03}, "thermal_conductivity": {"method": "Calculated by the harmonic theory of Allen and Feldman, in r²SCAN+rVV10 without spin, by our plane-wave PAW DFT code. That relaxed the cell's atoms again at its volume, to 0.003 eV/Å, and found its force constants by perturbation theory, at 500 eV and Γ. They were interpolated to 4×4×4 wavevectors, with the long-ranged forces of the Born charges. A mode's diffusivity sums its couplings to the others by the heat flux, and we gave that sum's delta function a Gaussian's standard deviation of 0.91 meV, which is four spacings of the lower half of the modes. The modes have Bose–Einstein statistics, and the structure is frozen at every temperature. Anharmonicity, the long free paths of sound waves, any electrons' heat and a film's interfaces are left out.", "known_error": "It usually reads low, and it failed its check on films. For about 55 bulk oxide glasses at room temperature, it gave a median 0.8 of the measured value, and 0.65 to 1.1 for eight in ten. About a quarter of those were measured as diffusivities, which we multiplied by our own heat capacities. For 19 oxide and nitride films the median was 0.8 too, but that range was 0.5 to 1.6, and it predicted the changes between one laboratory's films no better than assuming none. In–Zn and In–Ga–Zn oxides read 0.45 to 0.75, and no oxide of Hf or Zr could be checked. Other temperatures are nearly unchecked, and the cold values can be much lower still, as Si₃N₄'s was at 100 K.", "at_300_k_w_per_m_k": 0.614, "along_x_y_and_z_at_300_k_w_per_m_k": [0.634, 0.611, 0.597], "by_temperature_w_per_m_k": {"100 K": 0.369, "150 K": 0.467, "200 K": 0.535, "250 K": 0.582, "300 K": 0.614, "400 K": 0.654, "500 K": 0.675, "600 K": 0.688}}, "dielectric_response": {"method": "Perturbation theory in r²SCAN+rVV10 by our DFT code, on a shifted 2×2×2 mesh, with the ions' part from the harmonic modes at Γ. One soft mode can dominate that part in a cell.", "known_error": "These weren't themselves checked against measurements. In 356 oxide cells both constants were a median 2% above those of a method in VASP, whose static constant erred by about 25% against measured oxides. That one was 1.6 to 1.8 times too high for five of nine films with much La or Zr, and only 0.4 to 0.6 of the four highest measured constants, those of Nb₂O₅, SrTa₂O₆, LaLuO₃ and a bismuth borate.", "electronic_dielectric_constant": 4.36, "static_dielectric_constant": 15.2, "mean_born_charges_e": {"Hf": 4.1, "N": -2.83, "O": -2.41, "Sr": 2.5}}, "run_times": ["r²SCAN+rVV10 relaxation, perturbation theory with a field and Allen–Feldman sums in our DFT code (98 atoms): 1,032 s on 16 vCPUs (AMD EPYC)."]}